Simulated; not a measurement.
{"formula": "Sr5V2N6", "space_group": "C2/c", "property": "refractive index and optical absorption", "method": {"name": "r²SCAN by independent particles, moved to HSE06's gap, without excitons, local fields, phonons or spin–orbit coupling", "program": "dft", "known_error": "In our tests on 54 crystals with direct gaps over 1.2 eV, it missed the refractive index measured below the gap by 3% on average, while Abbe numbers were about a quarter too high, and absorption near the edge was often only half the measured."}, "notes": ["The onsets share the error of HSE06's gap. In our tests on 150 semiconductors to which it gave 1 to 4 eV, HSE06 missed the measured gap by 0.3 eV on average, and was up to about 1 eV too narrow in ionic ones.", "Coordinates of k are in the reciprocal axes of the conventional cell."], "caution": "Some of these results are doubtful; see the notes after them.", "values": {"refractive_index_at_long_wavelengths": 2.7, "electronic_permittivity": 7.28, "refractive_index_at_589_nm": 2.21, "refractive_index_at_589_nm_by_polarisation": {"along c": 2.02, "along b": 2.34, "perpendicular to the bc plane": 2.37}, "birefringence_at_long_wavelengths": 0.306, "birefringence_at_589_nm": 0.35, "abbe_number": null, "onset_of_direct_absorption_at_1_per_μm_eV": 1.31, "onset_above_band_gap_eV": 0.11, "onset_of_direct_absorption_at_10_per_μm_eV": 1.42, "direct_absorption_at_589_nm_per_μm": 17, "efficiency_of_an_ideal_solar_cell_0.5_μm_thick_by_direct_absorption_percent": 29.4}, "structure": {"cell": {"a": 10.336, "b": 6.545, "c": 13.633, "beta": 101.55}, "sites": [["Sr", "4e", 0, 0.1175, 0.25], ["Sr", "8f", 0.069, 0.2404, 0.9977], ["Sr", "8f", 0.1575, 0.4137, 0.7172], ["V", "8f", 0.2245, 0.3632, 0.4263], ["N", "8f", 0.0605, 0.4476, 0.3719], ["N", "8f", 0.1504, 0.0498, 0.642], ["N", "8f", 0.2267, 0.0647, 0.4346]], "relaxed_in": "r²SCAN", "starting_structure": "a calculated one from the Alexandria database"}, "ground_state": {"method": "r²SCAN", "program": "dft", "energy_above_hull_meV_per_atom": 66, "magnetic_order": "none"}, "notes_on_the_results": {"notes": ["Every transition is moved up by 0.72 eV, which makes the least direct gap 1.31 eV, as in HSE06. The band gap in HSE06 is 1.20 eV, and without phonons nothing is absorbed between the two.", "The transition across r²SCAN's least direct gap, at a point near k = (0, 0.11, 0), is weak: its Kane energy 2|p|²/m is 0.13 eV, as a mean over polarisations. No transition at that point up to 3.0 eV higher has a mean Kane energy of 1 eV.", "The polarisations' onsets lie close together: their spread, from where one reaches 1 per μm to where all do, is 0.07 eV.", "Up to 8 eV, the mean ε₂, smoothed by 0.1 eV, has peaks of 6.1 at 1.6 eV and 7.0 at 5.8 eV.", "Light of 589 nm lies above the direct gap, so the index there is the real part of a complex one, which we haven't tested and which can change fast with the wavelength. The mean index doesn't rise from 656 nm to 486, where it is 2.33 and 2.33, so it has no Abbe number.", "Sunlight (AM1.5G) offers 40.2 mA/cm² above the band gap of 1.20 eV, of which a film 500 nm thick on a mirror, with no reflection at its front, absorbs 35.6 by direct transitions. With only the radiative loss of a perfect absorber with that gap, a film's efficiency would be 29.4%. That is as uncertain as the absorption near the edge.", "The shift exceeds the gap that it corrects, so the strength of the absorption near the edge is uncertain.", "The remaining notes are on the crystal's structure and ground state.", "In r²SCAN, a gap as narrow as this crystal's is often half the real one, or less."]}, "run_times": {"this_property": ["HSE06 single point with band energies (26 atoms, 36 k-points, bands at 9 k-points): 35 s on 32 vCPUs (AMD EPYC).", "r²SCAN single point with independent-particle optics (26 atoms, 100 k-points, 267 bands, k·p interpolation between the k-points): 64 s on 16 vCPUs (AMD EPYC).", "r²SCAN single point with independent-particle optics (26 atoms, 100 k-points, 1 k-point for the optics, 105 empty bands): 27 s on 16 vCPUs (AMD EPYC).", "Together these used 43 vCPU-minutes."]}}